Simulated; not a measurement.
{"formula": "Ba2MnO3", "space_group": "C2/c", "property": "orbital make-up of the electronic states", "method": {"name": "r²SCAN+U (U = 1.7 eV on Mn), with Löwdin's projections of the states", "program": "our DFT code", "known_error": "In our tests on eleven compounds of Cr to Ni, VASP's U, which acts on other orbitals than our DFT code's, gave the d states 1 to 9 points more of the valence edge, in one made the lowest empty state another band's, and moved the d states' centre up by up to 0.4 eV and the anion's p down by up to 0.6 in the five where those were compared, while another choice of orbitals often changes a share by 10 to 60% of itself."}, "notes": ["Our DFT code projects the states on free atoms' orbitals, made orthogonal by Löwdin's method, and our own script averages over energy, so counts and shares are approximate.", "A shell's centre is the mean energy of the middle 80% of its filled states, over all its element's atoms, and its marks are the means around their 10% and 90% points. Its count includes its share of the bonds, so a formally empty shell has one too.", "What a shell has below the lowest energy that is counted, as in the 2s bands of N, O and F, is left out, so its count can be short.", "Energies are from the valence-band top, and states are counted down to −12 eV, or −17 for Ba 5p. A shell may have gaps between its marks, so its centre is a mean and needn't be a level. Weight in a distant band can pull a mark far out, and the centre too.", "The U lowers the filled states of the shell that it acts on and raises the empty ones, so these figures depend on its size.", "The shares of the highest filled and the lowest empty state are means over any states that are degenerate with them. Those within 0.3 eV can differ, since a flatter band nearby can outweigh that state.", "The rest of the states lies in shells that aren't named, such as most elements' outer s, or in no orbital, as between the atoms. Most metals' empty p shells aren't projected on, so their neighbours' counts and shares take in part of that weight.", "The empty d shell of Ba is projected on for the shares, and not for the counts.", "The d shell of Ba is wide enough to take in part of the neighbours' states, so its weight in the filled states can be too high.", "These states are calculated without spin–orbit coupling, which would split Ba 5p.", "The remaining notes are on the crystal's structure and ground state.", "A measured crystal that otherwise matches it is reported with a distortion to a lower symmetry, which the calculated one lacks.", "In our tests on oxides of divalent Mn or Ni, the gap in r²SCAN with a U was mostly too narrow, by up to 1.8 eV.", "r²SCAN+U can choose the wrong magnetic order, or give one to a crystal that really has none."], "structure": {"cell": {"a": 5.825, "b": 11.6, "c": 12.696, "beta": 93.76}, "sites": [["Ba", "8f", 0.2292, 0.2056, 0.3498], ["Ba", "8f", 0.2353, 0.1052, 0.9262], ["Mn", "8f", 0.2156, 0.4967, 0.8323], ["O", "4e", 0, 0.005, 0.25], ["O", "4e", 0, 0.3929, 0.25], ["O", "8f", 0.1842, 0.3268, 0.8683], ["O", "8f", 0.2276, 0.0979, 0.5357]], "relaxed_in": "r²SCAN+U (U = 1.7 eV on Mn)", "starting_structure": "a measured one from the Crystallography Open Database"}, "values": {"filled_shells": {"Ba 5p": {"electrons_per_atom": 5.8, "centre_eV": -11.85, "lower_mark_eV": -12.4, "upper_mark_eV": -11.1}, "Mn 3d": {"electrons_per_atom": 5.2, "centre_eV": -2.52, "lower_mark_eV": -4.2, "upper_mark_eV": -0.3}, "O 2p": {"electrons_per_atom": 5.3, "centre_eV": -2.36, "lower_mark_eV": -4.0, "upper_mark_eV": -0.8}}, "shares_within_0.3_eV_of_the_valence_band_top_percent": {"O 2p": 46, "Mn 3d": 42, "Ba 5d": 6, "the rest": 5}, "shares_within_0.3_eV_of_the_conduction_band_bottom_percent": {"Ba 5d": 66, "Mn 3d": 13, "O 2p": 7, "the rest": 14}, "shares_of_the_highest_filled_state_percent": {"O 2p": 48, "Mn 3d": 42, "Ba 5d": 4, "the rest": 5}, "shares_of_the_lowest_empty_state_percent": {"Ba 5d": 77, "Mn 3d": 12, "O 2p": 5, "the rest": 6}}, "ground_state": {"method": "r²SCAN+U", "program": "our DFT code", "energy_above_hull_meV_per_atom": 0, "magnetic_order": "antiferromagnetic"}, "notes_on_the_results": {"notes": ["The highest energy at which Ba 5p holds most of the states is −11.35 eV, and the next band begins 6.75 eV above that.", "The remaining notes are on the crystal's structure and ground state.", "The crystal's relaxation began in space group Cc with 24 atoms in the primitive cell, and ended within 0.03 Å of the higher symmetry of space group C2/c."]}, "run_times": {"this_property": ["Our DFT code, r²SCAN+U single point with density of states, 2 runs (24 atoms, 75 k-points, 605-point k-mesh for the density of states, spin-polarised): 5.5 to 5.7 min each on 16 vCPUs (AMD EPYC).", "Of these, the runs added for the analysis of the shells (methods run: r²SCAN+U) used 92 vCPU-minutes.", "Of these, the runs added for the analysis of the band edges (methods run: r²SCAN+U) used 87 vCPU-minutes.", "A calculation may also rest on runs that weren't added for it."]}}